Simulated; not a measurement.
{"formula": "Zr5Sn3P", "space_group": "P6_3/mcm", "property": "surface energy and work function", "of": {"face": "(0 0 0 1)", "termination": "half a plane of Zr2P, with Zr3Sn3 at 1.49 Å beneath it as cut"}, "method": {"name": "r²SCAN on a slab", "program": "dft", "known_error": "In our r²SCAN tests, work functions were 0.2 eV too low on average and up to 0.7 (37 faces of 16 crystals), and five elements' mean surface energies within 21% of measurement; compounds' are untested."}, "notes": ["The surface stress is rough: in our test on one face of a metal, it went from 0.8 to 1.9 N/m with the mesh and the thickness.", "The cut leaves half of one plane on each side, and a face that ends in a whole plane can have very different values.", "The cut breaks 21.8 Zr–Zr (2.98 to 3.67 Å), 18.7 Zr–Sn (3.02 to 3.24 Å), 4.7 Sn–Sn (3.44 Å) and 4.7 Zr–P (2.61 Å) bonds per nm², for the two new faces together.", "The slab is bare and stoichiometric. A learned potential (PET-OMat) chose its cut and starting positions, from which r²SCAN relaxed it. A reconstruction may have been missed, and no other thickness was tried.", "The values leave out spin–orbit coupling."], "values": {"surface_energy_J_per_m2": 1.64, "work_function_eV": 3.57, "tensile_surface_stress_averaged_over_directions_N_per_m": 1.2, "outer_atoms_move_out_from_slab_middle_A": {"Zr": -0.21, "P": 0.08}}, "structure": {"cell": {"a": 8.602, "c": 5.95}, "sites": [["Zr", "4d", "1/3", "2/3", 0], ["Zr", "6g", 0.25, 0, 0.25], ["Sn", "6g", 0.6004, 0, 0.25], ["P", "2b", 0, 0, 0]], "relaxed_in": "r²SCAN", "starting_structure": "a calculated one from the Materials Project", "slab": {"atoms": 72, "thickness_A": 11.9, "surface_cell": {"a": 8.6, "b": 14.9, "gamma": 90.0}}}, "ground_state": {"method": "r²SCAN", "program": "dft", "energy_above_hull_meV_per_atom": 0, "magnetic_order": "none"}, "notes_on_the_results": {"notes": ["Another cut of this face gives 1.64 J/m², as the mean of its two sides.", "Another cut of this face gives 1.65 J/m², as the mean of its two sides."]}, "run_times": {"this_property": ["The learned potential PET-OMat, first guess at the structure, which DFT may not use (18 atoms): 14 s on 4 vCPUs (AMD EPYC).", "The learned potential PET-OMat, screening and relaxations of candidate slabs, 4 runs (at most 112 atoms): from 60 s (1 face) to 3.3 min (11 faces) on 16 vCPUs (AMD EPYC), summing to 7.5 min.", "r²SCAN relaxation in a fixed cell, 6 runs (cell with vacuum): from 33 s (36 atoms, 35 k-points, 5 steps) to 3.6 min (108 atoms, 12 k-points, 6 steps) on 16 vCPUs (AMD EPYC), summing to 11 min.", "r²SCAN single point, 11 runs: from 19 s (18 atoms, 539 k-points) to 4.0 min (108 atoms, 24 k-points, cell with vacuum) on 16 vCPUs (AMD EPYC), summing to 17 min.", "Together these used 9.5 vCPU-hours.", "These runs were for 6 cuts of its faces together."]}}